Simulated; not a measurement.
{"formula": "Mn2CoSn", "space_group": "Imm2", "property": "magnetocrystalline anisotropy and orbital moments", "method": {"name": "r²SCAN with spin–orbit coupling, in the projected form, by second variation, summed by tetrahedra", "program": "dft", "known_error": "On 20 ferromagnetic metals in our tests, given their measured structures and orders, it had the measured easy direction for 16 and the anisotropy constant within a factor of two for 10, but another order can reverse its sign. r²SCAN has no unique form for spins that can tilt. On 60 random magnets with small cells, in the DFT code but with smearing, older PAW data and coarser k-meshes, the spin–orbit part in its multicollinear form, which we trust less, differed from the projected form's by a median of 21%, and had the other sign for 6. In the projected form, second variation came within 10% of self-consistent runs for 56 of the 58 of those that had both."}, "notes": ["These values belong to the calculated collinear order, which may well not be the real one, and another order would have others.", "The remaining notes are on the crystal's structure and ground state.", "r²SCAN can give a metal moments that are too large, or that the real one lacks, and can choose the wrong order.", "r²SCAN's large moments on Mn made several metals' volumes over 5% too large in our tests."], "caution": "The crystal's structure or ground state is in some doubt; see the notes after the results.", "structure": {"cell": {"a": 3.534, "b": 4.172, "c": 8.183}, "sites": [["Mn", "2a", 0, 0, 0], ["Mn", "2b", 0, 0.5, 0.2531], ["Co", "2a", 0, 0, 0.5149], ["Sn", "2b", 0, 0.5, 0.7606]], "relaxed_in": "r²SCAN", "starting_structure": "a calculated one from the Materials Project"}, "values": {"anisotropy_constant_MJ_per_m3": 0.73, "anisotropy_energy_meV_per_magnetic_atom": 0.092, "easy_axis": "a", "hard_axis": "c", "direction_is_clear_of_the_k_point_error": true, "orbital_moments_μB": {"spins along a": {"Mn1": 0.019, "Mn2": 0.012, "Co": 0.074}, "spins along b": {"Mn1": 0.012, "Mn2": 0.019, "Co": 0.068}}}, "ground_state": {"method": "r²SCAN", "program": "dft", "energy_above_hull_meV_per_atom": null, "magnetic_order": "antiferromagnetic"}, "notes_on_the_results": {"notes": ["In the calculated order, spins are parallel out to 2.63 Å, and opposed in all of the Mn1–Mn2 pairs at 2.68 Å and in none of the Co–Mn1 pairs at 2.74 Å. An element's sites are numbered as they come in the structure. The real crystal's pattern can be another.", "Spin–orbit coupling is added to the collinear state by second variation. In r²SCAN the spin moments within atomic spheres are Mn1 ±3.72, Mn2 ±3.60, Co ±1.82, Sn ±0.06 μB. The magnetic atoms are taken to be those of Mn1, Mn2 and Co.", "The easiest direction is a. Spins along b cost 0.092 meV per magnetic atom more, and along c, the hardest, 0.152. The barrier between the first two is K = 0.73 MJ/m³, to within about 0.03 from the k-points and how they are summed.", "In meV per magnetic atom, the energy along b less that along a is made of +0.108 from spin–orbit coupling in second variation with smearing, +0.005 from removing the smearing and −0.022 from the dipolar fields between the atoms (without a sample's shape). Half the change in each element's spin–orbit energy is Mn +0.000, Co +0.053, Sn +0.055. That splits what two elements cause together equally between them, and would add up to the first part if second order were exact.", "Orbital moments are means over a site's atoms, projected on orthogonalised (Löwdin) atomic orbitals, in second variation, and positive where parallel to the atom's spin.", "The dipolar part is summed over the spin density of the run without spin–orbit coupling. It leaves out each atom's field on itself, taking an atom to be all the points that lie nearest to it. With touching spheres as the atoms, it would be −0.023 meV per magnetic atom, in place of −0.022.", "In its projected form, r²SCAN sees the spin density only along the direction that is being tested, so a tilt of the spins away from that direction has no exchange field.", "The finest k-mesh has 3,960 points. The directions' energies are summed on it by tetrahedra, which have no smearing but converge more slowly with the k-mesh. The density, the spin and orbital moments and the elements' shares have a Gaussian smearing of 0.1 eV. The PAW data and the cutoff, of 561 eV, are the defaults of the DFT code.", "The anisotropy is for 0 K, and includes the dipolar energy. We haven't tested the orbital moments against measurements. The anisotropy belongs to the distorted crystal, and can be quite different in space group F-43m, with which the relaxation began.", "The remaining notes are on the crystal's structure and ground state.", "The crystal's relaxation began in space group F-43m with 4 atoms in the primitive cell, and didn't keep that symmetry.", "Against the structure on which the magnetic orders were first compared, the lowest one's relaxation strains the crystal by up to 26.3% and shifts atoms by up to 0.05 Å.", "The energy above the hull isn't given."]}, "run_times": {"this_property": ["r²SCAN single point (8 atoms, 495 k-points, spin-polarised): 21 s on 4 vCPUs (Intel Xeon).", "NumPy and SciPy, dipolar sum over the spin density: 2 s on 4 vCPUs (Intel Xeon).", "r²SCAN single point with force-theorem magnetic anisotropy, continued from the converged state (8 atoms, 495 k-points, 3,960-point k-mesh for the non-self-consistent bands, spin-polarised): 5.3 min on 4 vCPUs (Intel Xeon).", "Together these used 23 vCPU-minutes."]}}